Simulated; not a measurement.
{"formula": "Na2GaCrO4", "space_group": "P2/m", "property": "effective masses", "method": {"name": "r²SCAN+U without spin–orbit coupling or phonons, as the bare bands' conductivity masses, averaged over each edge's carriers at 300 K", "program": "The DFT code and BoltzTraP2 26.3.1"}, "notes": ["A carrier's mass is the harmonic mean over directions.", "The distance to the next band is the least at one k-point, among the states within 0.1 eV of the edge.", "The moments are held in their order, which a real crystal may have lost at 300 K. Another order, even of nearly the same energy, can halve or double a heavy mass.", "Values are capped at 50 mₑ. A heavier mass is only rough, and the interpolation's noise can make it far too light.", "These masses can depend strongly on the U, and with the same U two codes differed by a quarter in one of our tests. Real carriers in such a crystal may hop as small polarons, which are left out.", "The remaining notes are on the crystal's structure and ground state.", "In our tests on oxides, the gap in r²SCAN with a U missed measured ones by 0.5 eV on average, and was about as often too wide as too narrow.", "r²SCAN+U can choose the wrong magnetic order, or give one to a crystal that really has none."], "caution": "Some of these results are doubtful; see the notes after them.", "structure": {"cell": {"a": 5.177, "b": 2.974, "c": 5.572, "beta": 107.95}, "sites": [["Na", "1a", 0, 0, 0], ["Na", "1e", 0.5, 0.5, 0], ["Ga", "1f", 0, 0.5, 0.5], ["Cr", "1g", 0.5, 0, 0.5], ["O", "2m", 0.2323, 0, 0.6982], ["O", "2n", 0.2661, 0.5, 0.3015]], "relaxed_in": "r²SCAN+U (U = 1 eV on Cr)", "starting_structure": "a calculated one from the Alexandria database"}, "values": {"electron_mass_mₑ": 1.6, "electron_masses_by_direction_mₑ": {"along b": 1.1, "at 2° from a": 1.2, "at 2° from the normal to the ab plane": 8.2}, "electron_density_of_states_mass_mₑ": 2.0, "effective_density_of_conduction_states_at_300_K_per_cm3": 7.1e+19, "distance_to_the_next_conduction_band_of_its_spin_eV": 0.4, "hole_mass_mₑ": 5.5, "hole_masses_by_direction_mₑ": {"along b": 2.0, "at 8° from the normal to the bc plane": 26, "at 8° from c": "over 50"}, "hole_density_of_states_mass_mₑ": 13, "effective_density_of_valence_states_at_300_K_per_cm3": 1.2e+21, "distance_to_the_next_valence_band_of_its_spin_eV": 0.07}, "ground_state": {"method": "r²SCAN+U", "program": "dft", "energy_above_hull_meV_per_atom": 10, "magnetic_order": "antiferromagnetic"}, "notes_on_the_results": {"notes": ["Holes: 2.04 mₑ along b, 25.5 at 8° from the normal to the bc plane and 60 at 8° from c, with a harmonic mean of 5.49. Their density-of-states mass, with all bands and valleys, is 13.5 mₑ. At the edge's own wavevector, the next band of its spin lies 0.15 eV lower. Among the states within 0.1 eV of the edge, that vertical distance falls to about 0.07 eV.", "The magnetic cell is twice as large as the crystal's primitive cell. That folds the bands, so the next band can be the same one, brought from another wavevector."], "on_the_method": {"known_error": "We have no test on magnets or on bands as narrow as its holes', whose masses depend strongly on the functional and the U, and whose real carriers often hop as small polarons."}}, "run_times": {"this_property": ["r²SCAN+U single point with band energies, 5 runs (16 atoms, 288 k-points, spin-polarised): from 12 s (bands at 200 k-points) to 39 s (bands at 294 k-points) on 16 vCPUs, summing to 98 s.", "BoltzTraP2, band interpolation and Boltzmann transport (16 atoms, 10 bands, 549 irreducible k-points): 9 s on 4 vCPUs (AMD EPYC).", "Together these used 27 vCPU-minutes."]}}